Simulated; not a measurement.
{"formula": "RbTaF6", "space_group": "R-3", "property": "effective masses", "method": {"name": "r²SCAN without spin–orbit coupling or phonons, as the bare bands' conductivity masses, averaged over each edge's carriers at 300 K", "program": "The DFT code and BoltzTraP2 26.3.1"}, "notes": ["A carrier's mass is the harmonic mean over directions.", "The distance to the next band is the least at one k-point, among the states within 0.1 eV of the edge.", "Spin–orbit coupling on its heavy atoms can change the masses markedly.", "Coordinates of k are in the reciprocal axes of the conventional cell.", "The remaining notes are on the crystal's structure and ground state.", "The gap of a halide in r²SCAN is typically 25 to 35% too narrow, by our tests.", "With spin–orbit coupling a gap in r²SCAN is usually too narrow, so it needn't be nearer the real one than the gap without."], "caution": "Some of these results are doubtful; see the notes after them.", "values": {"electron_mass_mₑ": 16, "electron_masses_by_direction_mₑ": {"in the ab plane": 15, "along c": 16}, "electron_density_of_states_mass_mₑ": 21, "effective_density_of_conduction_states_at_300_K_per_cm3": 2.4e+21, "conduction_bottom_at": "zone-boundary point k = (0.5, 0.5, 0)", "distance_to_the_next_conduction_band_eV": 0.0, "hole_mass_mₑ": 26, "hole_masses_by_direction_mₑ": {"in the ab plane": 22, "along c": 42}, "hole_density_of_states_mass_mₑ": 33, "effective_density_of_valence_states_at_300_K_per_cm3": 4.7e+21, "valence_top_at": "near k = (0, 0.22, 0.03)", "distance_to_the_next_valence_band_eV": 0.0}, "structure": {"cell": {"a": 7.618, "c": 7.742}, "sites": [["Rb", "3a", 0, 0, 0], ["Ta", "3b", 0, 0, 0.5], ["F", "18f", 0.0589, 0.225, 0.6455]], "relaxed_in": "r²SCAN", "starting_structure": "a calculated one, made by putting other elements into a structure from the Materials Project or the Crystallography Open Database and relaxing it with the learned potential PET-OMat"}, "ground_state": {"method": "r²SCAN", "program": "dft", "energy_above_hull_meV_per_atom": 0, "magnetic_order": "none"}, "notes_on_the_results": {"on_the_method": {"known_error": "We have no test on bands as narrow as its electrons' and holes', whose masses depend strongly on the functional, and whose real carriers often hop as small polarons."}}, "run_times": {"this_property": ["r²SCAN single point with band energies, 2 runs (8 atoms, 81 k-points): 5 s (bands at 1 k-point) and 13 s (bands at 78 k-points) on 4 vCPUs (Intel Xeon).", "r²SCAN single point with band energies, 3 runs (8 atoms, 81 k-points): from 9 s to 10 s (both of those: bands at 320 k-points) on 16 vCPUs (Intel Xeon), summing to 29 s.", "BoltzTraP2, band interpolation and Boltzmann transport (8 atoms, 9 bands, 342 irreducible k-points): 8 s on 4 vCPUs (AMD EPYC).", "Together these used 9.5 vCPU-minutes."]}}